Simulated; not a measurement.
{"formula": "In4B6O15", "space_group": "R3", "property": "relaxed structure and formation energy", "method": {"name": "r²SCAN", "program": "dft", "known_error": "On oxides and halides in our tests, it missed measured formation enthalpies by 0.07 eV per atom and volumes by 1% on average. Its competing phases and elements may have used any of our builds. Put on one zero, their energies agreed within 0.13 meV per atom in nine of ten, but about one magnetic run in fifty ended in another state."}, "notes": ["A learned potential took the relaxation's first steps, and DFT finished it. No distortion of lower symmetry was looked for, except any that an order of spins or orbitals brings, so the crystal may be unstable against one.", "The hull is built from a list of measured and predicted phases of these elements, in the same method. Most of those were relaxed by a learned potential and then loosely by DFT, which in a few left the potential's cell as it was.", "A label such as In1 counts that element's sites, in the structure's order.", "Our list of phases has no other structure of this formula, so none was compared.", "The gap in r²SCAN is typically 20 to 30% too narrow, by our tests."], "structure": {"cell": {"a": 13.006, "c": 6.748}, "sites": [["In", "3a", 0, 0, 0], ["In", "9b", 0.0396, 0.7803, 0.0624], ["B", "9b", 0.1783, 0.051, 0.3234], ["B", "9b", 0.1884, 0.7168, 0.3219], ["O", "9b", 0.0447, 0.1476, 0.2064], ["O", "9b", 0.0753, 0.6871, 0.276], ["O", "9b", 0.1483, 0.1262, 0.8433], ["O", "9b", 0.1599, 0.0493, 0.5267], ["O", "9b", 0.1837, 0.7878, 0.9009]], "relaxed_in": "r²SCAN", "before_relaxation": {"source": "a guess, made by putting other elements into another crystal's structure, and relaxing or resizing it with learned potentials", "space_group": "R3", "cell": {"a": 13.155, "c": 6.662}, "sites": [["In", "3a", 0, 0, 0], ["In", "9b", 0.0438, 0.7835, 0.0619], ["B", "9b", 0.1791, 0.053, 0.321], ["B", "9b", 0.1865, 0.7161, 0.3234], ["O", "9b", 0.0427, 0.147, 0.2055], ["O", "9b", 0.0763, 0.6943, 0.285], ["O", "9b", 0.1431, 0.1296, 0.8407], ["O", "9b", 0.1623, 0.0524, 0.5268], ["O", "9b", 0.1828, 0.7855, 0.8952]]}}, "values": {"formation_energy_eV_per_atom": -2.238, "energy_above_hull_meV_per_atom": 100, "cohesive_energy_eV_per_atom": 5.81, "band_gap_eV": 4.05, "gap_is_direct": false, "least_direct_gap_eV": 4.32, "density_g_per_cm3": 3.85, "volume_Å3_per_atom": 13.18, "magnetic_order": "none", "dimensions_of_bonding": 3, "is_polar": true, "nearest_neighbours_Å": {"B–O": 1.36, "In–O": 2.08}, "neighbours": {"In1 and In2": "6 O at 2.08 to 2.28 Å [InO₆ octahedron, angles 77 to 108°]", "B1 and B2": "3 O at 1.36 to 1.39 Å", "O1, O2, O3 and O5": "1 B at 1.36 to 1.38 Å and 2 In at 2.08 to 2.28 Å", "O4": "2 B at 1.39 Å (129° apart)"}, "shortest_distances_of_other_pairs_Å": {"In–In": 3.17}, "lowest_mixture_of_other_formulas": [{"formula": "InBO3", "space_group": "R-3c", "share_of_atoms": 0.8, "formation_energy_eV_per_atom": -2.287, "structure_is_from": "the Materials Project"}, {"formula": "B2O3", "space_group": "P3_121", "share_of_atoms": 0.2, "formation_energy_eV_per_atom": -2.544, "structure_is_from": "the Materials Project"}], "energy_above_that_mixture_meV_per_atom": 100}, "notes_on_the_results": {"notes": ["Through its 6 O, each In shares edges with 3 In, and corners with 6 B. Through its 3 O, each B shares corners with 4 In and 1 B (B–O–B 129°).", "The formation energy is relative to tetragonal In, α-rhombohedral B and O₂ molecules.", "No moments survive from a start with parallel spins.", "The band gap is indirect, from a point near the zone-boundary point k = (1, 0, 0) to Γ. The least direct gap lies at Γ. Here k is in the reciprocal axes of the conventional cell."]}, "run_times": {"relaxation_and_ground_state": ["The learned potential PET-MAD, first guess at the structure, which DFT may not use (25 atoms): 21 s on 4 vCPUs (AMD EPYC).", "r²SCAN single point (25 atoms, 32 k-points, spin-polarised): 23 s on 4 vCPUs (AMD EPYC).", "r²SCAN single point (25 atoms, 135 k-points): 10 s on 16 vCPUs (AMD EPYC).", "r²SCAN relaxation (25 atoms, 32 k-points, 5 steps): 9 s on 16 vCPUs (AMD EPYC).", "r²SCAN single point with band energies, 2 runs (25 atoms, 32 k-points): 9 s (bands at 40 k-points) and 16 s (bands at 57 k-points) on 16 vCPUs (AMD EPYC).", "Together these used 15 vCPU-minutes."]}}